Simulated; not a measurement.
{"formula": "Cd2SeS", "space_group": "P3m1", "property": "point defect", "of": {"defect": "F on Se's site"}, "method": {"name": "DD-RSH-CAM supercell at one k-point, with the atoms held where r²SCAN+rVV10 left them after a search in PBEsol, and corrected for its size", "program": "VASP 6.6.1, with our DFT code for the band gap and the permittivities, and pydefect 0.10.1 for the correction", "known_error": "Seventeen donors' levels were 0.19 eV from measured ones on average, but the six deeper than 0.1 eV were 0.4 off and the worst 1.7."}, "notes": ["Charges from +1 to −1 were calculated, in a supercell of 48 atoms whose images lie 10.9 Å apart. There, at one mean-value k-point, away from Γ, VASP relaxed 13 defect structures with PBEsol, and then, with r²SCAN+rVV10, the best at each charge that the defect held. A relaxation stops, often at its first step in the second functional, once it is predicted to gain under 4 meV more in the first or 8 meV in the second, and that gain is counted. One that runs out of steps may have up to 50 meV left. The size correction (after Kumagai and Oba) uses a static permittivity of 9.1 to 9.6 by axis.", "Only the nearest neighbours are listed, so longer bonds may be left out.", "The remaining notes are on the crystal's structure and ground state.", "The gap in r²SCAN+rVV10 is typically 20 to 30% too narrow, by our tests."], "caution": "Some of these results are doubtful; see the notes after them.", "structure": {"cell": {"a": 4.227, "c": 6.896}, "sites": [["Cd", "1a", 0, 0, 0], ["Cd", "1b", "1/3", "2/3", 0.4787], ["Se", "1a", 0, 0, 0.6162], ["S", "1b", "1/3", "2/3", 0.111]], "relaxed_in": "r²SCAN+rVV10", "starting_structure": "a calculated one from the Materials Project"}, "values": {"host_band_gap_eV": 2.26, "stable_charges": [1, -1], "further_charges_may_be_stable": true, "transition_levels": [{"charges": "+1/-1", "above_valence_band_eV": 2.19, "below_conduction_band_eV": 0.07}]}, "ground_state": {"method": "r²SCAN+rVV10", "program": "our DFT code", "energy_above_hull_meV_per_atom": 7, "magnetic_order": "none"}, "notes_on_the_results": {"notes": ["VASP then ran DD-RSH-CAM on three of the defect's structures and on the perfect cell, with the atoms held. Those are the states that were stable in r²SCAN or might become so, and the hybrid hasn't tested any other charge. The valence-band top is the perfect cell's highest level, moved by r²SCAN's step from its k-point to the true top, and the gap of 2.3 eV is DD-RSH-CAM's by our DFT code. DD-RSH-CAM's share of exact exchange falls from 100% at short range to 17% at long range, which is the inverse of the crystal's electronic permittivity, and is half way between at 0.4 Å.", "As the Fermi level rises through the gap, the defect's charge goes from +1 to −1. (+1/−1) lies 2.19 eV above the valence-band top and 0.07 eV below the conduction-band bottom. It takes more than one electron at once, but there the charge 0 lies 0.04 eV higher by a hydrogen-like estimate, so near that a negative U isn't shown.", "Counting from the valence-band top, the study from r²SCAN+rVV10's energies, in HSE06's gap of 1.7 eV, has (+1/−1) at 1.58 eV. That puts (+1/−1) 0.15 eV below HSE06's conduction-band bottom.", "At a charge of +1, it has 3 Cd at 2.37 Å, where Se had 4 Cd at 2.62 to 2.65 Å (of which 1 Cd is now 3.40 Å away), and lies 0.4 Å off the site. At a charge of −1, it has 3 Cd at 2.20 to 2.43 Å, where Se had 4 Cd at 2.62 to 2.65 Å (of which 1 Cd is now 3.34 Å away), and lies 1.4 Å off the site, and 3 Cd atoms have moved 0.7 Å towards the defect's site.", "The level (+1/−1) lies so near the conduction-band bottom that the charge −1 may not be stable."]}, "run_times": {"this_property": ["Our DFT code, r²SCAN DFPT permittivity and Born charges with their ground state (4 atoms, 243 k-points, further k-points of its own for the field's response): 76 s on 4 vCPUs (AMD EPYC).", "Our DFT code, RPA@r²SCAN dielectric matrix at one q-point with its ground state (4 atoms, 9 k-points, 958 empty bands, 150 eV screening cutoff): 16 s on 16 vCPUs (AMD EPYC).", "Our DFT code, DD-RSH-CAM single point (4 atoms, 196 k-points): 30 s on 16 vCPUs (AMD EPYC).", "Our DFT code, r²SCAN single point, 2 runs (4 atoms): 7 s (144 k-points) and 11 s (450 k-points) on 4 vCPUs (AMD EPYC).", "Our DFT code, r²SCAN single point with band energies, 3 runs (4 atoms): from 7 s (144 k-points, bands at 3 k-points) to 11 s (240 k-points, bands at 4 k-points) on 4 vCPUs (AMD EPYC), summing to 28 s.", "Our DFT code, HSE06 single point (4 atoms, 196 k-points): 14 s on 16 vCPUs (AMD EPYC).", "Our DFT code, r²SCAN DFPT Γ-point phonons, permittivity and Born charges with their ground state (4 atoms, 243 k-points, further k-points of its own for the field's response): 39 s on 16 vCPUs (AMD EPYC).", "pydefect, finite-size charge corrections, 13 runs: 2 to 4 s each on 4 vCPUs, summing to 38 s.", "Its runs, timed or not, include those on the perfect crystal, and the semilocal search for the defect's structures."]}}